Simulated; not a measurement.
{"formula": "GdYCF2", "space_group": "P3m1", "property": "refractive index and optical absorption", "method": {"name": "r²SCAN by independent particles, moved to HSE06's gap, without excitons, local fields, phonons or spin–orbit coupling", "program": "dft", "known_error": "We have no test on magnets, and in our tests on 54 other crystals with direct gaps over 1.2 eV, it missed the refractive index measured below the gap by 3% on average."}, "notes": ["In a magnet one shift for all transitions is crude, and those within an ion's own shell, which colour many such crystals, are missing. r²SCAN misplaces the f levels of Gd, so the transitions from or to them are unreliable.", "The onsets share the error of HSE06's gap. In our tests on 150 semiconductors to which it gave 1 to 4 eV, HSE06 missed the measured gap by 0.3 eV on average, and was up to about 1 eV too narrow in ionic ones.", "The remaining notes are on the crystal's structure and ground state.", "The gap in r²SCAN is typically 20 to 30% too narrow, by our tests.", "r²SCAN can choose the wrong magnetic order, or give one to a crystal that really has none."], "caution": "Some of these results are doubtful; see the notes after them.", "values": {"refractive_index_at_long_wavelengths": 2.52, "electronic_permittivity": 6.36, "refractive_index_at_589_nm": 3.22, "refractive_index_at_589_nm_by_polarisation": {"across c": 3.49, "along c": 2.63}, "birefringence_at_long_wavelengths": 0.247, "birefringence_at_589_nm": 0.883, "abbe_number": null, "onset_of_direct_absorption_at_1_per_μm_eV": 1.96, "onset_above_band_gap_eV": 0.06, "onset_of_direct_absorption_at_10_per_μm_eV": 2.17, "direct_absorption_at_589_nm_per_μm": 7.6, "efficiency_of_an_ideal_solar_cell_0.5_μm_thick_by_direct_absorption_percent": 23.0}, "structure": {"cell": {"a": 3.693, "c": 6.382}, "sites": [["Gd", "1a", 0, 0, 0], ["Y", "1b", "1/3", "2/3", 0.4287], ["C", "1c", "2/3", "1/3", 0.213], ["F", "1a", 0, 0, 0.5916], ["F", "1b", "1/3", "2/3", 0.8167]], "relaxed_in": "r²SCAN", "starting_structure": "a calculated one from the Open Quantum Materials Database"}, "ground_state": {"method": "r²SCAN", "program": "dft", "energy_above_hull_meV_per_atom": 1, "magnetic_order": "antiferromagnetic"}, "notes_on_the_results": {"notes": ["Every transition is moved up by 0.50 eV, which makes the least direct gap 1.93 eV, as in HSE06. The band gap in HSE06 is 1.90 eV, and without phonons nothing is absorbed between the two.", "The transition across r²SCAN's least direct gap is weak: its Kane energy 2|p|²/m is 0.12 eV, as a mean over polarisations (0.18 across c and 0.00 along c). That is summed over the 2 transitions within about 0.03 eV of the lowest. The first transition at that point whose mean Kane energy is 1 eV or more lies 2.04 eV higher.", "Some polarisation reaches 1 per μm at 1.94 eV, and at 2.25 eV all of them do, a spread of 0.31 eV. By axis, it is first reached at 1.95 eV across c and 2.25 eV along c.", "Up to 9 eV, the mean ε₂, smoothed by 0.1 eV, has peaks of 5.5 at 2.6 eV, 5.6 at 4.0 eV, 3.6 at 5.3 eV and 6.6 at 7.5 eV.", "Light of 589 nm lies above the direct gap, so the index there is the real part of a complex one, which we haven't tested and which can change fast with the wavelength. The mean index doesn't rise from 656 nm to 486, where it is 2.97 and 2.93, so it has no Abbe number.", "Sunlight (AM1.5G) offers 16.9 mA/cm² above the band gap of 1.90 eV, of which a film 500 nm thick on a mirror, with no reflection at its front, absorbs 15.6. With only the radiative loss of a perfect absorber with that gap, a film's efficiency would be 23.0%.", "The order of its spins splits polarisations that the given structure makes alike, so the spread of the onsets is unsure, and the birefringence may owe something to that order."]}, "run_times": {"this_property": ["HSE06 single point with band energies (10 atoms, 54 k-points, bands at 9 k-points, spin-polarised): 1.9 min on 16 vCPUs (Intel Xeon).", "PBEsol+U single point (10 atoms, 18 k-points, spin-polarised): 9 s on 4 vCPUs (Intel Xeon).", "HSE06 single point (10 atoms, 54 k-points, spin-polarised): 37 s on 16 vCPUs (Intel Xeon).", "r²SCAN single point with independent-particle optics (10 atoms, 288 k-points, 114 bands, k·p interpolation between the k-points, spin-polarised): 43 s on 16 vCPUs (AMD EPYC).", "r²SCAN single point with independent-particle optics (10 atoms, 288 k-points, 1 k-point for the optics, 48 empty bands, spin-polarised): 2.6 min on 16 vCPUs (Intel Xeon).", "Together these used 94 vCPU-minutes."]}}